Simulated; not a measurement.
{"material": "Ag₃Sb on CdS(0001)", "family": "metallic compounds on III–V and II–VI semiconductors", "design": {"semiconductor": "CdS", "face": "(0001)", "contact": "Ag3Sb"}, "name": "Ag₃Sb on CdS(0001)", "semiconductor": "CdS", "semiconductor_face": "(0001)", "contact": "Ag3Sb", "contact_structure": "relaxed from COD 1510041", "contact_space_group": "Pmmn", "spin": "none, so any magnetic order is left out", "terminating_element": null, "segregated_element": null, "method": "Periodic cells of alternating semiconductor and contact, each with two interfaces and its own orientation of the contact, which takes the strain. The learned potential PET-MAD chose each cell's endings and arrangement. Our DFT code then relaxed all but the semiconductor's middle in r²SCAN (PAW, 480 eV). A barrier joins r²SCAN's Fermi level to the bulk's HSE06 band edges through the electrostatic potential in that middle, with spin–orbit coupling in the valence edge. It is the named face's, and the interface energy is the mean of that face's and the opposite one's. The interface energy is against the bulk semiconductor and the strained contact, whose strain energy is the learned potential's, at the chemical potentials given, which are in the middle of any range that is left free, and against the pure element for any added atoms. That with no reservoir has each cell at the potentials that favour it least, of those that the two crystals allow. A relaxation has settled once its forces are under 0.12 eV/Å and the next step promises under 0.03 eV, or once they are under 0.35 eV/Å and two steps have gained under 0.03 eV.", "check_against_measurements": {"summary": "This method failed its comparison with measurements on such contacts. Against 47 published barriers of cleanly laid contacts on III–V crystals, nearly all pure metals and two on an antimony-covered face, it was 0.30 eV off (root mean square), and 0.19 eV too low on average. The difference between two contacts on one crystal was 0.22 eV off, which is worse than the 0.17 eV of predicting none, though the difference between two semiconductors under one metal did beat that. These compounds, the ordered alloys and interface energies are unchecked. So these values are this method's, and aren't known to be a real contact's.", "properties": {}}, "notes": ["on this polar face the barrier is rough, as the potential's slope in the semiconductor's middle is followed in a straight line to the face", "every interface is clean and at 0 K; the search lets the outer 3 to 4 Å of each crystal mix, which for a reactive metal can take up most or all of the contact, as that may be only 11 Å thick", "the search is short and can miss the lowest arrangement, and the barriers have no image lowering or band bending", "the k-mesh is shifted to leave out the zone's centre, so states at a band's very edge aren't sampled; a negative barrier means that the Fermi level lies in the band, and its size is rough", "VASP supplied the band edges' small steps from the k-mesh to the true extrema, and the spin–orbit shift", "the search could add or remove outer atoms, so the element that meets the contact needn't be the one that usually ends this face", "the comparison with measurements above has no II–VI crystal; in a separate one, electron barriers on ZnS, ZnTe and CdTe were nearly 0.4 eV too low"], "electron_barrier_eV": 0.44, "hole_barrier_eV": 1.72, "hse06_band_gap_eV": 2.16, "interface_energy_J_per_m2": 0.49, "interface_energy_with_no_reservoir_J_per_m2": 0.49, "values_are": "means over the cells", "cells_without_a_result": 0, "barrier_standard_error_eV": 0.08, "barrier_standard_error_is": "from the 0.14 eV by which such a contact's cells usually scatter", "chemical_potentials_against_the_elements_eV": {"Cd": -0.81, "S": -0.81, "Ag": 0.04, "Sb": 0.04}, "cells": [{"contact_face": "(101)", "contact_strains_percent": [4.3, 0.1], "area_angstrom2": 90.4, "formula": "Ag47Cd48S48Sb16", "electron_barrier_eV": 0.55, "hole_barrier_eV": 1.61, "interface_energy_J_per_m2": 0.45, "rough_electron_barrier_at_the_opposite_face_eV": 0.48, "k_mesh": [4, 2, 1], "largest_force_eV_per_angstrom": 0.059, "relaxation_settled": true, "thickest_mixed_layer_angstrom": 0.0, "contact_atoms": 63, "contact_atoms_over_3.6_angstrom_from_the_semiconductors": 47, "structure_from_the_learned_potential": {"lattice_angstrom": [[0.0, 7.223, 0.0], [-12.511, 0.0, 0.0], [4.25, -1.769, 41.374]], "species": ["Ag", "Ag", "Sb", "Sb", "Ag", "Ag", "Sb", "Sb", "Ag", "Ag", "Ag", "Ag", "Ag", "Ag", "Ag", "Ag", "S", "S", "S", "S", "S", "S", "Cd", "Cd", "Cd", "Cd", "Cd", "Cd", "S", "S", "S", "S", "S", "S", "Cd", "Cd", "Cd", "Cd", "Cd", "Cd", "S", "S", "S", "S", "S", "S", "Cd", "Cd", "Cd", "Cd", "Cd", "Cd", "S", "S", "S", "S", "S", "S", "Cd", "Cd", "Cd", "Cd", "Cd", "Cd", "S", "S", "S", "S", "S", "S", "Cd", "Cd", "Cd", "Cd", "Cd", "Cd", "S", "S", "S", "S", "S", "S", "Cd", "Cd", "Cd", "Cd", "Cd", "Cd", "S", "S", "S", "S", "S", "S", "Cd", "Cd", "Cd", "Cd", "Cd", "Cd", "S", "S", "S", "S", "S", "S", "Cd", "Cd", "Cd", "Cd", "Cd", "Cd", "Sb", "Ag", "Ag", "Sb", "Sb", "Ag", "Sb", "Ag", "Ag", "Ag", "Ag", "Ag", "Ag", "Ag", "Ag", "Ag", "Ag", "Sb", "Sb", "Sb", "Sb", "Ag", "Ag", "Ag", "Ag", "Ag", "Ag", "Ag", "Ag", "Ag", "Ag", "Ag", "Ag", "Sb", "Sb", "Sb", "Sb", "Ag", "Ag", "Ag", "Ag", "Ag", "Ag", "Ag", "Ag", "Ag", "Ag"], "cartesian_positions_angstrom": [[-3.129, 0.313, -16.522], [-9.379, 0.321, -16.522], [-6.253, 0.356, -16.383], [0.004, 0.264, -16.482], [0.007, 4.487, -16.073], [-6.254, 4.339, -15.933], [-9.367, 4.363, -15.848], [-3.137, 4.367, -15.842], [-1.487, 2.232, -14.839], [-11.02, 2.232, -14.837], [-4.641, 2.065, -14.774], [-7.86, 2.067, -14.774], [-4.624, 6.286, -14.35], [-7.887, 6.288, -14.359], [-1.546, 6.484, -14.419], [-10.951, 6.484, -14.421], [-0.005, 2.398, -12.522], [-4.193, 2.439, -12.325], [-8.333, 2.437, -12.327], [-6.262, 6.055, -12.311], [-10.419, 6.075, -12.072], [-2.107, 6.074, -12.075], [-2.065, 3.601, -11.499], [-10.459, 3.602, -11.498], [-6.264, 3.639, -11.445], [-0.008, 0.107, -11.333], [-4.206, 0.118, -11.321], [-8.319, 0.117, -11.322], [-2.083, 3.598, -8.941], [-10.438, 3.598, -8.94], [-6.261, 3.611, -8.899], [-8.337, 0.007, -8.817], [-4.184, 0.008, -8.817], [-0.005, 0.025, -8.813], [-2.086, 5.995, -8.055], [-10.437, 5.995, -8.055], [-8.354, 2.435, -8.04], [-4.168, 2.436, -8.04], [-6.261, 5.998, -8.032], [-0.006, 2.44, -8.03], [-10.426, 6.019, -5.5], [-12.511, 2.408, -5.5], [-6.256, 6.019, -5.5], [-8.341, 2.408, -5.5], [-2.085, 6.019, -5.5], [-4.17, 2.408, -5.5], [-8.341, 0.0, -4.666], [-10.426, 3.612, -4.666], [-4.17, 0.0, -4.666], [-6.256, 3.612, -4.666], [0.0, 0.0, -4.666], [-2.085, 3.612, -4.666], [-8.341, 0.0, -2.112], [-10.426, 3.612, -2.112], [-4.17, 0.0, -2.112], [-6.256, 3.612, -2.112], [0.0, 0.0, -2.112], [-2.085, 3.612, -2.112], [-10.426, 6.019, -1.277], [-12.511, 2.408, -1.277], [-6.256, 6.019, -1.277], [-8.341, 2.408, -1.277], [-2.085, 6.019, -1.277], [-4.17, 2.408, -1.277], [-10.426, 6.019, 1.277], [-12.511, 2.408, 1.277], [-6.256, 6.019, 1.277], [-8.341, 2.408, 1.277], [-2.085, 6.019, 1.277], [-4.17, 2.408, 1.277], [-8.341, 0.0, 2.112], [-10.426, 3.612, 2.112], [-4.17, 0.0, 2.112], [-6.256, 3.612, 2.112], [0.0, 0.0, 2.112], [-2.085, 3.612, 2.112], [-8.341, 0.0, 4.666], [-10.426, 3.612, 4.666], [-4.17, 0.0, 4.666], [-6.256, 3.612, 4.666], [0.0, 0.0, 4.666], [-2.085, 3.612, 4.666], [-10.426, 6.019, 5.5], [-12.511, 2.408, 5.5], [-6.256, 6.019, 5.5], [-8.341, 2.408, 5.5], [-2.085, 6.019, 5.5], [-4.17, 2.408, 5.5], [-6.265, 5.976, 8.046], [-2.06, 6.032, 8.043], [-12.514, 2.431, 8.052], [-4.153, 2.44, 8.052], [-10.426, 5.987, 8.06], [-8.344, 2.365, 8.09], [-4.178, 7.226, 8.747], [-12.488, 0.024, 8.839], [-2.072, 3.638, 8.891], [-6.257, 3.58, 8.905], [-8.34, 7.164, 8.894], [-10.425, 3.589, 8.915], [-4.22, 0.038, 11.281], [-12.464, 0.1, 11.389], [-2.084, 3.76, 11.457], [-6.254, 3.551, 11.477], [-8.325, 7.042, 11.472], [-10.462, 3.562, 11.486], [-2.093, 6.212, 12.19], [-8.374, 2.289, 12.155], [-4.114, 2.418, 12.256], [-6.166, 5.974, 12.33], [-10.486, 5.984, 12.341], [-0.091, 2.472, 12.446], [-2.343, 1.259, 14.405], [-11.007, 1.17, 14.582], [-5.246, 1.495, 14.851], [-8.124, 1.698, 14.928], [-4.83, 5.656, 14.902], [-1.941, 5.68, 15.067], [-11.597, 5.554, 14.981], [-0.467, 3.106, 15.299], [-3.426, 3.362, 16.083], [-10.01, 3.444, 16.132], [-6.686, 3.829, 16.0], [-0.382, 0.389, 16.7], [-6.747, -0.16, 16.636], [-9.721, 0.251, 16.884], [-3.534, 0.326, 16.881], [-11.383, 5.307, 17.902], [-5.012, 5.179, 17.949], [-8.328, 5.2, 18.119], [-1.966, 5.198, 18.033], [-11.452, 2.183, 18.434], [-5.072, 2.184, 18.47], [-7.952, 2.165, 18.13], [-1.892, 2.22, 18.404], [-6.694, 7.115, 19.61], [-0.456, 7.113, 19.636], [-9.79, 7.229, 19.712], [-3.515, 7.079, 19.69], [-9.904, 4.15, 20.27], [-3.549, 4.123, 20.27], [-6.682, 4.159, 20.237], [-0.442, 4.189, 20.263], [-11.455, 1.844, 21.338], [-5.112, 1.811, 21.332], [-8.259, 1.944, 21.454], [-2.001, 1.884, 21.485], [-11.408, 6.033, 21.948], [-5.123, 6.018, 21.936], [-8.26, 5.986, 21.932], [-2.006, 6.031, 22.027], [-6.529, 3.693, 23.126], [-0.446, 3.717, 23.166], [-9.992, 3.683, 23.138], [-3.572, 3.707, 23.172], [-9.832, 0.823, 23.641], [-3.6, 0.828, 23.707], [-6.679, 0.823, 23.636], [-0.408, 0.838, 23.72]]}, "structure_relaxed_in_r2scan": {"lattice_angstrom": [[0.0, 7.223, 0.0], [-12.511, 0.0, 0.0], [4.257, -1.764, 41.462]], "species": ["Ag", "Ag", "Sb", "Sb", "Ag", "Ag", "Sb", "Sb", "Ag", "Ag", "Ag", "Ag", "Ag", "Ag", "Ag", "Ag", "S", "S", "S", "S", "S", "S", "Cd", "Cd", "Cd", "Cd", "Cd", "Cd", "S", "S", "S", "S", "S", "S", "Cd", "Cd", "Cd", "Cd", "Cd", "Cd", "S", "S", "S", "S", "S", "S", "Cd", "Cd", "Cd", "Cd", "Cd", "Cd", "S", "S", "S", "S", "S", "S", "Cd", "Cd", "Cd", "Cd", "Cd", "Cd", "S", "S", "S", "S", "S", "S", "Cd", "Cd", "Cd", "Cd", "Cd", "Cd", "S", "S", "S", "S", "S", "S", "Cd", "Cd", "Cd", "Cd", "Cd", "Cd", "S", "S", "S", "S", "S", "S", "Cd", "Cd", "Cd", "Cd", "Cd", "Cd", "S", "S", "S", "S", "S", "S", "Cd", "Cd", "Cd", "Cd", "Cd", "Cd", "Sb", "Ag", "Ag", "Sb", "Sb", "Ag", "Sb", "Ag", "Ag", "Ag", "Ag", "Ag", "Ag", "Ag", "Ag", "Ag", "Ag", "Sb", "Sb", "Sb", "Sb", "Ag", "Ag", "Ag", "Ag", "Ag", "Ag", "Ag", "Ag", "Ag", "Ag", "Ag", "Ag", "Sb", "Sb", "Sb", "Sb", "Ag", "Ag", "Ag", "Ag", "Ag", "Ag", "Ag", "Ag", "Ag", "Ag"], "cartesian_positions_angstrom": [[-3.116, 0.33, -16.535], [-9.397, 0.333, -16.54], [-6.259, 0.312, -16.454], [-0.007, 0.199, -16.449], [0.006, 4.49, -16.036], [-6.258, 4.368, -15.982], [-9.373, 4.419, -15.873], [-3.156, 4.428, -15.864], [-1.493, 2.25, -14.868], [-11.021, 2.24, -14.874], [-4.645, 2.103, -14.835], [-7.878, 2.101, -14.834], [-4.667, 6.331, -14.374], [-7.856, 6.331, -14.38], [-1.577, 6.491, -14.391], [-10.933, 6.488, -14.398], [-0.008, 2.394, -12.519], [-4.195, 2.407, -12.352], [-8.333, 2.41, -12.352], [-6.265, 6.031, -12.295], [-10.427, 6.074, -12.033], [-2.102, 6.072, -12.031], [-2.073, 3.592, -11.523], [-10.456, 3.594, -11.524], [-6.264, 3.61, -11.466], [-0.009, 0.119, -11.324], [-4.214, 0.094, -11.334], [-8.315, 0.096, -11.335], [-2.087, 3.594, -8.94], [-10.436, 3.594, -8.941], [-6.262, 3.605, -8.905], [-8.334, 0.007, -8.813], [-4.189, 0.006, -8.812], [-0.006, 0.028, -8.792], [-2.09, 5.992, -8.067], [-10.433, 5.992, -8.067], [-8.355, 2.433, -8.046], [-4.168, 2.433, -8.046], [-6.262, 5.993, -8.04], [-0.006, 2.446, -8.036], [-10.426, 6.019, -5.5], [-12.511, 2.408, -5.5], [-6.256, 6.019, -5.5], [-8.341, 2.408, -5.5], [-2.085, 6.019, -5.5], [-4.17, 2.408, -5.5], [-8.341, 0.0, -4.666], [-10.426, 3.612, -4.666], [-4.17, 0.0, -4.666], [-6.256, 3.612, -4.666], [0.0, 0.0, -4.666], [-2.085, 3.612, -4.666], [-8.341, 0.0, -2.112], [-10.426, 3.612, -2.112], [-4.17, 0.0, -2.112], [-6.256, 3.612, -2.112], [0.0, 0.0, -2.112], [-2.085, 3.612, -2.112], [-10.426, 6.019, -1.277], [-12.511, 2.408, -1.277], [-6.256, 6.019, -1.277], [-8.341, 2.408, -1.277], [-2.085, 6.019, -1.277], [-4.17, 2.408, -1.277], [-10.426, 6.019, 1.277], [-12.511, 2.408, 1.277], [-6.256, 6.019, 1.277], [-8.341, 2.408, 1.277], [-2.085, 6.019, 1.277], [-4.17, 2.408, 1.277], [-8.341, 0.0, 2.112], [-10.426, 3.612, 2.112], [-4.17, 0.0, 2.112], [-6.256, 3.612, 2.112], [0.0, 0.0, 2.112], [-2.085, 3.612, 2.112], [-8.341, 0.0, 4.666], [-10.426, 3.612, 4.666], [-4.17, 0.0, 4.666], [-6.256, 3.612, 4.666], [0.0, 0.0, 4.666], [-2.085, 3.612, 4.666], [-10.426, 6.019, 5.5], [-12.511, 2.408, 5.5], [-6.256, 6.019, 5.5], [-8.341, 2.408, 5.5], [-2.085, 6.019, 5.5], [-4.17, 2.408, 5.5], [-6.264, 5.972, 8.035], [-2.065, 6.026, 8.026], [-12.512, 2.431, 8.04], [-4.154, 2.431, 8.039], [-10.419, 5.984, 8.045], [-8.342, 2.361, 8.079], [-4.177, 7.221, 8.757], [-12.489, 0.017, 8.822], [-2.074, 3.632, 8.89], [-6.253, 3.576, 8.906], [-8.336, 7.16, 8.901], [-10.423, 3.588, 8.916], [-4.203, 0.023, 11.278], [-12.459, 0.071, 11.35], [-2.078, 3.737, 11.44], [-6.242, 3.53, 11.465], [-8.316, 7.022, 11.46], [-10.445, 3.555, 11.473], [-2.074, 6.186, 12.186], [-8.36, 2.269, 12.166], [-4.103, 2.399, 12.276], [-6.152, 5.954, 12.332], [-10.478, 5.981, 12.353], [-0.07, 2.438, 12.412], [-2.247, 1.246, 14.436], [-11.022, 1.214, 14.588], [-5.233, 1.444, 14.843], [-8.147, 1.7, 14.944], [-4.843, 5.654, 14.921], [-1.948, 5.663, 15.055], [-11.589, 5.627, 15.008], [-0.437, 3.181, 15.224], [-3.426, 3.312, 16.074], [-9.979, 3.497, 16.091], [-6.683, 3.818, 15.957], [-0.417, 0.427, 16.755], [-6.748, -0.176, 16.638], [-9.724, 0.167, 16.841], [-3.506, 0.348, 16.918], [-11.373, 5.244, 17.95], [-5.034, 5.14, 17.961], [-8.305, 5.149, 18.118], [-1.961, 5.183, 18.023], [-11.356, 2.191, 18.43], [-5.152, 2.171, 18.451], [-8.071, 2.165, 18.137], [-1.902, 2.24, 18.455], [-6.685, 7.121, 19.572], [-0.454, 7.109, 19.632], [-9.811, 7.187, 19.673], [-3.525, 7.055, 19.7], [-9.868, 4.211, 20.347], [-3.538, 4.15, 20.3], [-6.663, 4.207, 20.298], [-0.428, 4.195, 20.288], [-11.403, 1.851, 21.342], [-5.107, 1.826, 21.336], [-8.259, 1.918, 21.487], [-1.994, 1.873, 21.532], [-11.368, 6.083, 22.023], [-5.156, 6.071, 22.018], [-8.241, 6.084, 21.958], [-1.989, 6.048, 22.036], [-6.558, 3.69, 23.142], [-0.394, 3.714, 23.154], [-9.941, 3.69, 23.17], [-3.593, 3.71, 23.165], [-9.797, 0.855, 23.741], [-3.599, 0.857, 23.779], [-6.699, 0.855, 23.725], [-0.388, 0.867, 23.78]]}}, {"contact_face": "(010)", "contact_strains_percent": [3.8, -2.2], "area_angstrom2": 105.4, "formula": "Ag72Cd56S56Sb24", "electron_barrier_eV": 0.38, "hole_barrier_eV": 1.78, "interface_energy_J_per_m2": 0.51, "rough_electron_barrier_at_the_opposite_face_eV": 0.7, "k_mesh": [4, 4, 1], "largest_force_eV_per_angstrom": 0.035, "relaxation_settled": true, "thickest_mixed_layer_angstrom": 0.0, "contact_atoms": 96, "contact_atoms_over_3.6_angstrom_from_the_semiconductors": 78, "structure_from_the_learned_potential": {"lattice_angstrom": [[-2.085, 10.835, 0.0], [-8.341, -7.223, 0.0], [0.2, -3.285, 45.48]], "species": ["Ag", "Ag", "Ag", "Ag", "Ag", "Ag", "Ag", "Ag", "Ag", "Ag", "Ag", "Ag", "Sb", "Sb", "Sb", "Sb", "Ag", "Ag", "Ag", "Ag", "Ag", "Ag", "Ag", "Ag", "S", "S", "S", "S", "S", "S", "S", "Cd", "Cd", "Cd", "Cd", "Cd", "Cd", "Cd", "S", "S", "S", "S", "S", "S", "S", "Cd", "Cd", "Cd", "Cd", "Cd", "Cd", "Cd", "S", "S", "S", "S", "S", "S", "S", "Cd", "Cd", "Cd", "Cd", "Cd", "Cd", "Cd", "S", "S", "S", "S", "S", "S", "S", "Cd", "Cd", "Cd", "Cd", "Cd", "Cd", "Cd", "S", "S", "S", "S", "S", "S", "S", "Cd", "Cd", "Cd", "Cd", "Cd", "Cd", "Cd", "S", "S", "S", "S", "S", "S", "S", "Cd", "Cd", "Cd", "Cd", "Cd", "Cd", "Cd", "S", "S", "S", "S", "S", "S", "S", "Cd", "Cd", "Cd", "Cd", "Cd", "Cd", "Cd", "S", "S", "S", "S", "S", "S", "S", "Cd", "Cd", "Cd", "Cd", "Cd", "Cd", "Cd", "Sb", "Sb", "Ag", "Sb", "Sb", "Ag", "Ag", "Ag", "Ag", "Ag", "Ag", "Ag", "Ag", "Ag", "Ag", "Ag", "Ag", "Ag", "Ag", "Ag", "Sb", "Sb", "Sb", "Sb", "Ag", "Ag", "Ag", "Ag", "Ag", "Ag", "Ag", "Ag", "Ag", "Ag", "Ag", "Ag", "Sb", "Sb", "Sb", "Sb", "Ag", "Ag", "Ag", "Ag", "Ag", "Ag", "Ag", "Ag", "Sb", "Sb", "Sb", "Sb", "Ag", "Ag", "Ag", "Ag", "Ag", "Ag", "Ag", "Ag", "Ag", "Ag", "Ag", "Ag", "Ag", "Ag", "Ag", "Ag", "Sb", "Sb", "Sb", "Sb"], "cartesian_positions_angstrom": [[-8.91, -1.458, -17.344], [-1.618, -1.474, -17.367], [-4.769, 2.112, -17.324], [-8.609, -4.365, -17.521], [-7.604, 2.812, -17.498], [-7.902, 5.702, -17.255], [-3.382, 6.465, -17.499], [-4.447, -0.787, -17.422], [-2.602, 3.901, -16.034], [-9.945, 3.919, -16.015], [-5.739, 7.565, -15.971], [-6.823, 0.372, -15.943], [-5.523, 4.579, -15.768], [-6.624, -2.639, -15.782], [-9.725, 0.996, -15.789], [-2.443, 0.951, -15.75], [-8.617, -4.514, -14.688], [-3.799, 9.235, -14.569], [-7.608, 2.883, -14.656], [-8.96, -1.619, -14.497], [-4.77, 2.088, -14.526], [-3.459, 6.324, -14.626], [-4.604, -0.837, -14.525], [-7.774, 5.827, -14.41], [-6.205, -1.138, -12.412], [-2.08, 6.002, -12.37], [-6.323, 6.042, -12.284], [-8.339, 2.484, -12.295], [-8.324, -4.77, -12.226], [-4.236, 2.432, -12.13], [-2.116, -1.196, -12.16], [-8.293, 0.075, -11.542], [-2.109, 3.602, -11.436], [-4.225, 7.216, -11.433], [-0.003, 0.033, -11.438], [-6.241, -3.48, -11.404], [-6.303, 3.688, -11.322], [-4.225, 0.035, -11.302], [-8.354, 0.006, -8.972], [-4.165, 7.196, -8.894], [-2.083, 3.619, -8.883], [-6.273, -3.58, -8.866], [-0.004, 0.002, -8.881], [-6.273, 3.626, -8.796], [-4.174, -0.006, -8.788], [-8.348, -4.818, -8.053], [-8.363, 2.388, -8.052], [-2.067, -1.23, -8.053], [-2.066, 6.021, -8.054], [-4.165, 2.429, -8.047], [-6.301, -1.179, -8.041], [-6.276, 6.05, -8.045], [-8.341, -4.816, -5.5], [-2.085, 6.019, -5.5], [-6.256, -1.204, -5.5], [-8.341, 2.408, -5.5], [-2.085, -1.204, -5.5], [-4.17, 2.408, -5.5], [-6.256, 6.019, -5.5], [-6.256, -3.612, -4.666], [-8.341, 0.0, -4.666], [-4.17, 0.0, -4.666], [-6.256, 3.612, -4.666], [0.0, 0.0, -4.666], [-2.085, 3.612, -4.666], [-4.17, 7.223, -4.666], [-6.256, -3.612, -2.112], [-8.341, 0.0, -2.112], [-4.17, 0.0, -2.112], [-6.256, 3.612, -2.112], [0.0, 0.0, -2.112], [-2.085, 3.612, -2.112], [-4.17, 7.223, -2.112], [-8.341, -4.816, -1.277], [-2.085, 6.019, -1.277], [-6.256, -1.204, -1.277], [-8.341, 2.408, -1.277], [-2.085, -1.204, -1.277], [-4.17, 2.408, -1.277], [-6.256, 6.019, -1.277], [-8.341, -4.816, 1.277], [-2.085, 6.019, 1.277], [-6.256, -1.204, 1.277], [-8.341, 2.408, 1.277], [-2.085, -1.204, 1.277], [-4.17, 2.408, 1.277], [-6.256, 6.019, 1.277], [-6.256, -3.612, 2.112], [-8.341, 0.0, 2.112], [-4.17, 0.0, 2.112], [-6.256, 3.612, 2.112], [0.0, 0.0, 2.112], [-2.085, 3.612, 2.112], [-4.17, 7.223, 2.112], [-6.256, -3.612, 4.666], [-8.341, 0.0, 4.666], [-4.17, 0.0, 4.666], [-6.256, 3.612, 4.666], [0.0, 0.0, 4.666], [-2.085, 3.612, 4.666], [-4.17, 7.223, 4.666], [-8.341, -4.816, 5.5], [-2.085, 6.019, 5.5], [-6.256, -1.204, 5.5], [-8.341, 2.408, 5.5], [-2.085, -1.204, 5.5], [-4.17, 2.408, 5.5], [-6.256, 6.019, 5.5], [-8.332, 2.38, 8.045], [-8.357, -4.806, 8.048], [-2.113, 6.028, 8.053], [-6.209, -1.232, 8.063], [-2.089, -1.202, 8.064], [-4.137, 2.398, 8.062], [-6.213, 6.011, 8.067], [-8.325, -0.052, 8.801], [-6.241, 3.587, 8.825], [-10.414, 3.612, 8.82], [-6.244, -3.66, 8.841], [-4.154, 0.01, 8.917], [-2.08, 3.639, 8.899], [-4.16, 7.251, 8.938], [-8.332, -0.127, 11.358], [-10.352, 3.631, 11.367], [-6.259, 3.547, 11.385], [-6.253, -3.723, 11.407], [-2.05, 3.704, 11.463], [-4.166, 0.05, 11.499], [-4.165, 7.325, 11.522], [-8.324, 2.312, 12.134], [-6.238, -1.27, 12.192], [-4.112, 2.495, 12.312], [-6.231, 5.979, 12.244], [-2.024, -1.065, 12.316], [-8.348, -4.818, 12.361], [-2.114, 6.075, 12.448], [-4.701, 4.845, 14.562], [-1.675, 1.317, 14.56], [-8.468, -1.453, 14.777], [-8.955, 1.399, 14.775], [-5.732, -2.291, 14.824], [-7.352, 5.672, 15.023], [-3.4, 9.456, 15.124], [-4.325, 2.1, 15.183], [-2.706, 6.704, 15.247], [-7.879, -4.151, 15.414], [-2.218, 3.931, 16.052], [-5.352, 7.466, 16.095], [-9.627, 3.918, 16.113], [-6.614, 0.256, 16.176], [-6.865, 3.102, 16.306], [-3.88, -0.564, 16.399], [-4.802, 4.902, 17.449], [-1.692, 1.308, 17.442], [-9.088, 1.294, 17.614], [-6.06, -2.36, 17.648], [-9.035, -1.801, 17.839], [-7.967, 5.391, 17.89], [-3.799, 8.962, 17.957], [-4.83, 1.739, 17.991], [-8.227, -4.27, 19.15], [-4.078, -0.776, 19.351], [-3.015, 6.472, 19.219], [-7.213, 2.917, 19.304], [-2.714, 3.581, 19.055], [-6.919, -0.004, 19.193], [-5.864, 7.161, 19.085], [-10.042, 3.647, 19.124], [-9.167, -1.978, 20.77], [-4.996, 1.621, 20.88], [-3.96, 8.841, 20.849], [-8.115, 5.256, 20.821], [-1.934, 1.123, 20.569], [-6.123, -2.514, 20.655], [-5.058, 4.719, 20.585], [-9.255, 1.118, 20.629], [-2.857, 3.478, 22.047], [-7.051, -0.149, 22.131], [-5.987, 7.067, 22.089], [-10.166, 3.493, 22.079], [-8.35, -4.426, 22.212], [-4.186, -0.834, 22.307], [-3.136, 6.392, 22.246], [-7.313, 2.786, 22.284], [-9.261, -2.069, 23.723], [-5.086, 1.547, 23.781], [-4.045, 8.769, 23.761], [-8.213, 5.156, 23.745], [-2.052, 1.025, 23.511], [-6.226, -2.615, 23.574], [-5.183, 4.621, 23.53], [-9.36, 1.02, 23.547], [-8.483, -4.556, 25.19], [-4.319, -0.955, 25.245], [-3.278, 6.273, 25.198], [-7.45, 2.657, 25.254], [-2.969, 3.384, 25.032], [-7.144, -0.243, 25.075], [-6.092, 6.981, 25.082], [-10.269, 3.391, 25.038], [-9.469, -2.245, 26.803], [-5.299, 1.36, 26.859], [-4.256, 8.594, 26.851], [-8.402, 4.964, 26.83], [-2.224, 0.872, 26.446], [-6.395, -2.771, 26.487], [-5.361, 4.468, 26.472], [-9.532, 0.87, 26.454]]}, "structure_relaxed_in_r2scan": {"lattice_angstrom": [[-2.085, 10.835, 0.0], [-8.341, -7.223, 0.0], [0.276, -3.199, 45.551]], "species": ["Ag", "Ag", "Ag", "Ag", "Ag", "Ag", "Ag", "Ag", "Ag", "Ag", "Ag", "Ag", "Sb", "Sb", "Sb", "Sb", "Ag", "Ag", "Ag", "Ag", "Ag", "Ag", "Ag", "Ag", "S", "S", "S", "S", "S", "S", "S", "Cd", "Cd", "Cd", "Cd", "Cd", "Cd", "Cd", "S", "S", "S", "S", "S", "S", "S", "Cd", "Cd", "Cd", "Cd", "Cd", "Cd", "Cd", "S", "S", "S", "S", "S", "S", "S", "Cd", "Cd", "Cd", "Cd", "Cd", "Cd", "Cd", "S", "S", "S", "S", "S", "S", "S", "Cd", "Cd", "Cd", "Cd", "Cd", "Cd", "Cd", "S", "S", "S", "S", "S", "S", "S", "Cd", "Cd", "Cd", "Cd", "Cd", "Cd", "Cd", "S", "S", "S", "S", "S", "S", "S", "Cd", "Cd", "Cd", "Cd", "Cd", "Cd", "Cd", "S", "S", "S", "S", "S", "S", "S", "Cd", "Cd", "Cd", "Cd", "Cd", "Cd", "Cd", "S", "S", "S", "S", "S", "S", "S", "Cd", "Cd", "Cd", "Cd", "Cd", "Cd", "Cd", "Sb", "Sb", "Ag", "Sb", "Sb", "Ag", "Ag", "Ag", "Ag", "Ag", "Ag", "Ag", "Ag", "Ag", "Ag", "Ag", "Ag", "Ag", "Ag", "Ag", "Sb", "Sb", "Sb", "Sb", "Ag", "Ag", "Ag", "Ag", "Ag", "Ag", "Ag", "Ag", "Ag", "Ag", "Ag", "Ag", "Sb", "Sb", "Sb", "Sb", "Ag", "Ag", "Ag", "Ag", "Ag", "Ag", "Ag", "Ag", "Sb", "Sb", "Sb", "Sb", "Ag", "Ag", "Ag", "Ag", "Ag", "Ag", "Ag", "Ag", "Ag", "Ag", "Ag", "Ag", "Ag", "Ag", "Ag", "Ag", "Sb", "Sb", "Sb", "Sb"], "cartesian_positions_angstrom": [[-8.937, -1.494, -17.385], [-1.648, -1.516, -17.395], [-4.801, 2.076, -17.333], [-8.596, -4.385, -17.545], [-7.603, 2.786, -17.518], [-7.924, 5.664, -17.27], [-3.364, 6.45, -17.54], [-4.442, -0.805, -17.45], [-2.585, 3.902, -16.042], [-9.942, 3.905, -16.022], [-5.724, 7.58, -15.978], [-6.809, 0.382, -15.924], [-5.523, 4.578, -15.837], [-6.645, -2.648, -15.833], [-9.736, 0.997, -15.838], [-2.44, 0.961, -15.807], [-8.611, -4.518, -14.692], [-3.79, 9.268, -14.587], [-7.591, 2.888, -14.662], [-8.962, -1.594, -14.531], [-4.719, 2.143, -14.529], [-3.462, 6.327, -14.648], [-4.602, -0.835, -14.541], [-7.72, 5.869, -14.437], [-6.184, -1.132, -12.396], [-2.076, 5.994, -12.381], [-6.337, 6.042, -12.258], [-8.324, 2.484, -12.294], [-8.325, -4.772, -12.225], [-4.238, 2.436, -12.112], [-2.101, -1.196, -12.167], [-8.287, 0.067, -11.546], [-2.103, 3.606, -11.431], [-4.219, 7.213, -11.451], [0.011, 0.033, -11.441], [-6.254, -3.476, -11.399], [-6.307, 3.688, -11.312], [-4.2, 0.034, -11.309], [-8.353, 0.005, -8.969], [-4.162, 7.199, -8.898], [-2.08, 3.621, -8.874], [-6.273, -3.579, -8.854], [-0.002, 0.001, -8.877], [-6.272, 3.626, -8.782], [-4.169, -0.005, -8.785], [-8.344, -4.819, -8.055], [-8.362, 2.386, -8.054], [-2.066, -1.23, -8.057], [-2.067, 6.023, -8.057], [-4.161, 2.428, -8.05], [-6.297, -1.176, -8.045], [-6.271, 6.053, -8.049], [-8.341, -4.816, -5.5], [-2.085, 6.019, -5.5], [-6.256, -1.204, -5.5], [-8.341, 2.408, -5.5], [-2.085, -1.204, -5.5], [-4.17, 2.408, -5.5], [-6.256, 6.019, -5.5], [-6.256, -3.612, -4.666], [-8.341, 0.0, -4.666], [-4.17, 0.0, -4.666], [-6.256, 3.612, -4.666], [0.0, 0.0, -4.666], [-2.085, 3.612, -4.666], [-4.17, 7.223, -4.666], [-6.256, -3.612, -2.112], [-8.341, 0.0, -2.112], [-4.17, 0.0, -2.112], [-6.256, 3.612, -2.112], [0.0, 0.0, -2.112], [-2.085, 3.612, -2.112], [-4.17, 7.223, -2.112], [-8.341, -4.816, -1.277], [-2.085, 6.019, -1.277], [-6.256, -1.204, -1.277], [-8.341, 2.408, -1.277], [-2.085, -1.204, -1.277], [-4.17, 2.408, -1.277], [-6.256, 6.019, -1.277], [-8.341, -4.816, 1.277], [-2.085, 6.019, 1.277], [-6.256, -1.204, 1.277], [-8.341, 2.408, 1.277], [-2.085, -1.204, 1.277], [-4.17, 2.408, 1.277], [-6.256, 6.019, 1.277], [-6.256, -3.612, 2.112], [-8.341, 0.0, 2.112], [-4.17, 0.0, 2.112], [-6.256, 3.612, 2.112], [0.0, 0.0, 2.112], [-2.085, 3.612, 2.112], [-4.17, 7.223, 2.112], [-6.256, -3.612, 4.666], [-8.341, 0.0, 4.666], [-4.17, 0.0, 4.666], [-6.256, 3.612, 4.666], [0.0, 0.0, 4.666], [-2.085, 3.612, 4.666], [-4.17, 7.223, 4.666], [-8.341, -4.816, 5.5], [-2.085, 6.019, 5.5], [-6.256, -1.204, 5.5], [-8.341, 2.408, 5.5], [-2.085, -1.204, 5.5], [-4.17, 2.408, 5.5], [-6.256, 6.019, 5.5], [-8.334, 2.369, 8.036], [-8.358, -4.81, 8.037], [-2.114, 6.032, 8.042], [-6.212, -1.24, 8.055], [-2.093, -1.199, 8.053], [-4.144, 2.4, 8.05], [-6.214, 6.008, 8.058], [-8.326, -0.06, 8.818], [-6.25, 3.584, 8.828], [-10.414, 3.608, 8.821], [-6.246, -3.668, 8.846], [-4.16, 0.011, 8.913], [-2.083, 3.64, 8.891], [-4.16, 7.254, 8.941], [-8.314, -0.148, 11.359], [-10.339, 3.624, 11.353], [-6.265, 3.542, 11.372], [-6.253, -3.746, 11.396], [-2.052, 3.71, 11.437], [-4.163, 0.061, 11.479], [-4.166, 7.336, 11.508], [-8.317, 2.294, 12.155], [-6.206, -1.292, 12.201], [-4.111, 2.505, 12.301], [-6.217, 5.972, 12.253], [-2.018, -1.055, 12.295], [-8.363, -4.826, 12.364], [-2.112, 6.074, 12.45], [-4.706, 4.818, 14.588], [-1.689, 1.303, 14.568], [-8.474, -1.464, 14.776], [-8.946, 1.404, 14.793], [-5.724, -2.286, 14.844], [-7.355, 5.668, 15.007], [-3.418, 9.446, 15.125], [-4.357, 2.07, 15.16], [-2.706, 6.69, 15.223], [-7.887, -4.15, 15.392], [-2.227, 3.906, 16.071], [-5.351, 7.442, 16.091], [-9.646, 3.924, 16.092], [-6.621, 0.256, 16.141], [-6.905, 3.089, 16.35], [-3.926, -0.604, 16.439], [-4.817, 4.887, 17.454], [-1.702, 1.273, 17.433], [-9.101, 1.268, 17.636], [-6.111, -2.378, 17.682], [-9.075, -1.792, 17.82], [-7.996, 5.394, 17.857], [-3.826, 8.949, 17.934], [-4.847, 1.73, 17.955], [-8.264, -4.298, 19.106], [-4.121, -0.802, 19.355], [-3.074, 6.446, 19.199], [-7.236, 2.898, 19.301], [-2.722, 3.568, 19.073], [-6.918, 0.002, 19.219], [-5.883, 7.152, 19.109], [-10.036, 3.64, 19.146], [-9.182, -1.97, 20.755], [-4.987, 1.631, 20.879], [-3.963, 8.854, 20.848], [-8.116, 5.262, 20.808], [-1.961, 1.101, 20.576], [-6.138, -2.523, 20.705], [-5.082, 4.698, 20.616], [-9.272, 1.107, 20.659], [-2.829, 3.501, 22.06], [-7.021, -0.121, 22.153], [-5.962, 7.092, 22.106], [-10.134, 3.519, 22.095], [-8.36, -4.439, 22.206], [-4.198, -0.844, 22.321], [-3.153, 6.388, 22.251], [-7.321, 2.771, 22.287], [-9.233, -2.052, 23.721], [-5.055, 1.566, 23.804], [-4.014, 8.79, 23.78], [-8.183, 5.173, 23.757], [-2.042, 1.038, 23.533], [-6.213, -2.609, 23.63], [-5.174, 4.634, 23.566], [-9.347, 1.031, 23.587], [-8.48, -4.551, 25.175], [-4.318, -0.944, 25.254], [-3.264, 6.284, 25.198], [-7.448, 2.668, 25.249], [-2.935, 3.408, 25.055], [-7.124, -0.223, 25.11], [-6.059, 7.008, 25.119], [-10.244, 3.41, 25.065], [-9.422, -2.196, 26.795], [-5.26, 1.41, 26.85], [-4.218, 8.646, 26.854], [-8.362, 5.007, 26.828], [-2.183, 0.881, 26.514], [-6.361, -2.761, 26.571], [-5.318, 4.482, 26.539], [-9.49, 0.887, 26.532]]}}, {"contact_face": "(010)", "contact_strains_percent": [3.0, -6.1], "area_angstrom2": 75.3, "formula": "Ag49Cd40S40Sb15", "electron_barrier_eV": 0.4, "hole_barrier_eV": 1.76, "interface_energy_J_per_m2": 0.5, "rough_electron_barrier_at_the_opposite_face_eV": 0.64, "k_mesh": [4, 4, 1], "largest_force_eV_per_angstrom": 0.065, "relaxation_settled": true, "thickest_mixed_layer_angstrom": 0.0, "contact_atoms": 64, "contact_atoms_over_3.6_angstrom_from_the_semiconductors": 51, "structure_from_the_learned_potential": {"lattice_angstrom": [[0.0, 7.223, 0.0], [-10.426, -3.612, 0.0], [2.74, -1.631, 44.009]], "species": ["Ag", "Ag", "Ag", "Ag", "Ag", "Ag", "Ag", "Ag", "Ag", "Sb", "Sb", "Sb", "Ag", "Ag", "Ag", "Ag", "Ag", "Ag", "S", "S", "S", "S", "S", "Cd", "Cd", "Cd", "Cd", "Cd", "S", "S", "S", "S", "S", "Cd", "Cd", "Cd", "Cd", "Cd", "S", "S", "S", "S", "S", "Cd", "Cd", "Cd", "Cd", "Cd", "S", "S", "S", "S", "S", "Cd", "Cd", "Cd", "Cd", "Cd", "S", "S", "S", "S", "S", "Cd", "Cd", "Cd", "Cd", "Cd", "S", "S", "S", "S", "S", "Cd", "Cd", "Cd", "Cd", "Cd", "S", "S", "S", "S", "S", "Cd", "Cd", "Cd", "Cd", "Cd", "S", "S", "S", "S", "S", "Cd", "Cd", "Cd", "Cd", "Cd", "Ag", "Sb", "Sb", "Sb", "Ag", "Ag", "Ag", "Ag", "Ag", "Ag", "Ag", "Ag", "Ag", "Ag", "Ag", "Ag", "Sb", "Sb", "Sb", "Ag", "Ag", "Ag", "Ag", "Ag", "Ag", "Ag", "Ag", "Ag", "Sb", "Sb", "Sb", "Ag", "Ag", "Ag", "Ag", "Ag", "Ag", "Ag", "Ag", "Ag", "Sb", "Sb", "Sb", "Ag", "Ag", "Ag"], "cartesian_positions_angstrom": [[-4.296, 2.181, -17.538], [-7.797, -1.429, -17.524], [-0.846, 5.745, -17.501], [-1.419, 2.801, -17.508], [-4.923, -0.798, -17.528], [-8.389, 2.826, -17.546], [-6.065, 3.972, -16.063], [-2.601, 0.359, -16.032], [-9.51, 0.401, -15.979], [-6.596, 0.959, -15.928], [-10.068, -2.664, -15.929], [-3.118, 4.517, -15.874], [-4.877, -0.89, -14.576], [-8.382, 2.765, -14.629], [-0.865, 5.816, -14.548], [-7.813, -1.525, -14.526], [-4.311, 2.115, -14.626], [-1.328, 2.833, -14.514], [-6.284, -1.221, -12.376], [-2.061, 6.045, -12.294], [-0.026, 2.454, -12.343], [-8.361, 2.474, -12.18], [-4.144, 2.435, -12.178], [-8.373, 0.054, -11.467], [-4.152, 0.017, -11.436], [-0.05, 0.088, -11.383], [-6.24, 3.621, -11.397], [-2.05, 3.681, -11.348], [-8.338, -0.001, -8.921], [-4.187, -0.015, -8.9], [-0.006, 0.017, -8.849], [-6.258, 3.616, -8.857], [-2.088, 3.618, -8.827], [-8.347, 2.402, -8.055], [-4.181, 2.393, -8.05], [-10.412, -1.188, -8.041], [-2.095, 6.037, -8.042], [-6.271, -1.202, -8.043], [-10.426, -1.204, -5.5], [-6.256, -1.204, -5.5], [-8.341, 2.408, -5.5], [-2.085, 6.019, -5.5], [-4.17, 2.408, -5.5], [-8.341, 0.0, -4.666], [-4.17, 0.0, -4.666], [-6.256, 3.612, -4.666], [0.0, 0.0, -4.666], [-2.085, 3.612, -4.666], [-8.341, 0.0, -2.112], [-4.17, 0.0, -2.112], [-6.256, 3.612, -2.112], [0.0, 0.0, -2.112], [-2.085, 3.612, -2.112], [-10.426, -1.204, -1.277], [-6.256, -1.204, -1.277], [-8.341, 2.408, -1.277], [-2.085, 6.019, -1.277], [-4.17, 2.408, -1.277], [-10.426, -1.204, 1.277], [-6.256, -1.204, 1.277], [-8.341, 2.408, 1.277], [-2.085, 6.019, 1.277], [-4.17, 2.408, 1.277], [-8.341, 0.0, 2.112], [-4.17, 0.0, 2.112], [-6.256, 3.612, 2.112], [0.0, 0.0, 2.112], [-2.085, 3.612, 2.112], [-8.341, 0.0, 4.666], [-4.17, 0.0, 4.666], [-6.256, 3.612, 4.666], [0.0, 0.0, 4.666], [-2.085, 3.612, 4.666], [-10.426, -1.204, 5.5], [-6.256, -1.204, 5.5], [-8.341, 2.408, 5.5], [-2.085, 6.019, 5.5], [-4.17, 2.408, 5.5], [-2.096, 5.986, 8.047], [-10.365, -1.21, 8.059], [-4.227, 2.398, 8.065], [-8.285, 2.403, 8.063], [-6.295, -1.208, 8.072], [-10.406, 3.575, 8.768], [-2.084, 3.539, 8.75], [-4.192, -0.023, 8.823], [-8.324, 0.039, 8.967], [-6.263, 3.65, 8.969], [0.012, 7.108, 11.323], [-2.091, 3.424, 11.319], [-4.19, -0.097, 11.38], [-8.356, 0.123, 11.548], [-6.262, 3.711, 11.576], [-2.079, 5.902, 12.002], [-10.401, -1.29, 12.117], [-4.174, 2.299, 12.239], [-8.35, 2.517, 12.576], [-6.316, -1.097, 12.538], [-5.094, 4.114, 14.424], [-9.305, -2.508, 14.551], [-5.771, 1.122, 14.539], [-2.293, 4.787, 14.65], [-7.456, 2.944, 15.762], [-6.963, -1.296, 15.568], [-0.499, 2.994, 15.887], [0.087, 5.989, 15.716], [-3.331, 2.258, 15.624], [-4.004, -0.639, 15.92], [-9.16, -2.369, 17.375], [-5.705, 1.223, 17.376], [-8.588, 0.597, 17.231], [-5.155, 4.217, 17.315], [-1.62, 0.59, 17.263], [-2.2, 4.897, 17.463], [-10.294, 2.415, 18.828], [-6.855, -1.168, 18.768], [-3.36, 2.421, 18.738], [-3.959, -0.586, 18.885], [-0.461, 3.007, 18.839], [-7.436, 3.008, 18.787], [-2.226, 4.829, 20.401], [-9.162, -2.382, 20.367], [-5.706, 1.249, 20.353], [-1.621, 0.586, 20.379], [-8.575, 0.577, 20.395], [-5.113, 4.2, 20.358], [-3.908, -0.645, 21.935], [-0.431, 2.948, 21.926], [-7.382, 2.959, 21.911], [-10.329, 2.426, 21.873], [-6.854, -1.191, 21.855], [-3.386, 2.422, 21.828], [-1.624, 0.593, 23.398], [-8.581, 0.577, 23.4], [-5.108, 4.2, 23.368], [-2.204, 4.831, 23.476], [-9.155, -2.398, 23.488], [-5.686, 1.21, 23.46], [-10.321, 2.432, 24.898], [-6.849, -1.17, 24.899], [-3.376, 2.468, 24.867], [-3.903, -0.617, 25.087], [-0.439, 2.961, 25.103], [-7.39, 2.96, 25.057]]}, "structure_relaxed_in_r2scan": {"lattice_angstrom": [[0.0, 7.223, 0.0], [-10.426, -3.612, 0.0], [2.705, -1.568, 44.022]], "species": ["Ag", "Ag", "Ag", "Ag", "Ag", "Ag", "Ag", "Ag", "Ag", "Sb", "Sb", "Sb", "Ag", "Ag", "Ag", "Ag", "Ag", "Ag", "S", "S", "S", "S", "S", "Cd", "Cd", "Cd", "Cd", "Cd", "S", "S", "S", "S", "S", "Cd", "Cd", "Cd", "Cd", "Cd", "S", "S", "S", "S", "S", "Cd", "Cd", "Cd", "Cd", "Cd", "S", "S", "S", "S", "S", "Cd", "Cd", "Cd", "Cd", "Cd", "S", "S", "S", "S", "S", "Cd", "Cd", "Cd", "Cd", "Cd", "S", "S", "S", "S", "S", "Cd", "Cd", "Cd", "Cd", "Cd", "S", "S", "S", "S", "S", "Cd", "Cd", "Cd", "Cd", "Cd", "S", "S", "S", "S", "S", "Cd", "Cd", "Cd", "Cd", "Cd", "Ag", "Sb", "Sb", "Sb", "Ag", "Ag", "Ag", "Ag", "Ag", "Ag", "Ag", "Ag", "Ag", "Ag", "Ag", "Ag", "Sb", "Sb", "Sb", "Ag", "Ag", "Ag", "Ag", "Ag", "Ag", "Ag", "Ag", "Ag", "Sb", "Sb", "Sb", "Ag", "Ag", "Ag", "Ag", "Ag", "Ag", "Ag", "Ag", "Ag", "Sb", "Sb", "Sb", "Ag", "Ag", "Ag"], "cartesian_positions_angstrom": [[-4.246, 2.135, -17.564], [-7.755, -1.481, -17.544], [-0.806, 5.71, -17.507], [-1.428, 2.813, -17.523], [-4.942, -0.782, -17.556], [-8.415, 2.83, -17.564], [-6.064, 3.958, -16.055], [-2.6, 0.373, -16.006], [-9.515, 0.395, -15.954], [-6.602, 0.994, -15.965], [-10.072, -2.672, -15.936], [-3.138, 4.52, -15.912], [-4.888, -0.856, -14.624], [-8.377, 2.763, -14.627], [-0.892, 5.808, -14.574], [-7.788, -1.512, -14.578], [-4.308, 2.142, -14.635], [-1.338, 2.826, -14.541], [-6.281, -1.231, -12.398], [-2.042, 6.047, -12.273], [-0.047, 2.456, -12.334], [-8.365, 2.47, -12.17], [-4.145, 2.431, -12.176], [-8.376, 0.04, -11.493], [-4.152, 0.007, -11.462], [-0.04, 0.096, -11.38], [-6.243, 3.622, -11.405], [-2.058, 3.683, -11.352], [-8.336, -0.003, -8.925], [-4.189, -0.015, -8.904], [-0.004, 0.018, -8.833], [-6.257, 3.617, -8.853], [-2.089, 3.619, -8.817], [-8.345, 2.397, -8.063], [-4.18, 2.39, -8.058], [-10.409, -1.184, -8.047], [-2.098, 6.04, -8.05], [-6.27, -1.2, -8.049], [-10.426, -1.204, -5.5], [-6.256, -1.204, -5.5], [-8.341, 2.408, -5.5], [-2.085, 6.019, -5.5], [-4.17, 2.408, -5.5], [-8.341, 0.0, -4.666], [-4.17, 0.0, -4.666], [-6.256, 3.612, -4.666], [0.0, 0.0, -4.666], [-2.085, 3.612, -4.666], [-8.341, 0.0, -2.112], [-4.17, 0.0, -2.112], [-6.256, 3.612, -2.112], [0.0, 0.0, -2.112], [-2.085, 3.612, -2.112], [-10.426, -1.204, -1.277], [-6.256, -1.204, -1.277], [-8.341, 2.408, -1.277], [-2.085, 6.019, -1.277], [-4.17, 2.408, -1.277], [-10.426, -1.204, 1.277], [-6.256, -1.204, 1.277], [-8.341, 2.408, 1.277], [-2.085, 6.019, 1.277], [-4.17, 2.408, 1.277], [-8.341, 0.0, 2.112], [-4.17, 0.0, 2.112], [-6.256, 3.612, 2.112], [0.0, 0.0, 2.112], [-2.085, 3.612, 2.112], [-8.341, 0.0, 4.666], [-4.17, 0.0, 4.666], [-6.256, 3.612, 4.666], [0.0, 0.0, 4.666], [-2.085, 3.612, 4.666], [-10.426, -1.204, 5.5], [-6.256, -1.204, 5.5], [-8.341, 2.408, 5.5], [-2.085, 6.019, 5.5], [-4.17, 2.408, 5.5], [-2.095, 5.981, 8.034], [-10.362, -1.214, 8.047], [-4.225, 2.399, 8.048], [-8.284, 2.406, 8.047], [-6.293, -1.2, 8.056], [-10.407, 3.57, 8.788], [-2.081, 3.533, 8.768], [-4.187, -0.022, 8.84], [-8.322, 0.044, 8.983], [-6.26, 3.658, 8.979], [0.016, 7.084, 11.318], [-2.085, 3.411, 11.312], [-4.178, -0.097, 11.375], [-8.362, 0.115, 11.544], [-6.258, 3.711, 11.555], [-2.076, 5.893, 12.043], [-10.396, -1.314, 12.128], [-4.173, 2.309, 12.265], [-8.333, 2.51, 12.601], [-6.313, -1.105, 12.531], [-5.085, 4.131, 14.513], [-9.334, -2.521, 14.583], [-5.794, 1.126, 14.522], [-2.287, 4.758, 14.671], [-7.465, 2.941, 15.782], [-6.954, -1.306, 15.574], [-0.489, 3.003, 15.914], [0.1, 5.948, 15.764], [-3.295, 2.175, 15.551], [-4.013, -0.644, 15.916], [-9.148, -2.387, 17.39], [-5.679, 1.227, 17.353], [-8.574, 0.566, 17.223], [-5.148, 4.209, 17.332], [-1.619, 0.598, 17.238], [-2.191, 4.907, 17.48], [-10.288, 2.404, 18.885], [-6.813, -1.176, 18.8], [-3.323, 2.436, 18.765], [-3.93, -0.557, 18.881], [-0.415, 3.015, 18.822], [-7.419, 2.992, 18.75], [-2.255, 4.858, 20.417], [-9.196, -2.378, 20.368], [-5.731, 1.277, 20.348], [-1.611, 0.572, 20.392], [-8.552, 0.559, 20.396], [-5.092, 4.193, 20.364], [-3.948, -0.576, 21.939], [-0.448, 2.996, 21.915], [-7.401, 3.01, 21.888], [-10.335, 2.401, 21.908], [-6.855, -1.216, 21.873], [-3.388, 2.407, 21.844], [-1.585, 0.573, 23.414], [-8.543, 0.549, 23.412], [-5.075, 4.17, 23.381], [-2.253, 4.874, 23.472], [-9.191, -2.354, 23.489], [-5.736, 1.262, 23.465], [-10.303, 2.401, 24.93], [-6.838, -1.197, 24.938], [-3.358, 2.441, 24.893], [-3.931, -0.557, 25.024], [-0.455, 3.027, 25.054], [-7.414, 3.017, 25.026]]}}], "notes_on_the_results": {"notes": ["the calculated gap is 0.2 to 0.4 eV narrower than the measured one"]}, "run_times": ["structure search with the learned potential PET-MAD, 3 runs (144 to 208 atoms): 805 to 1,250 s each on 16 vCPUs (AMD EPYC).", "r²SCAN relaxation in our DFT code, 2 runs (144 to 159 atoms): 204 to 557 s each on 16 vCPUs (AMD EPYC, Intel Xeon).", "r²SCAN single point in our DFT code (159 atoms): 1,567 s on 16 vCPUs (Intel Xeon).", "r²SCAN relaxation in our DFT code (208 atoms): 440 s on 60 vCPUs (Intel Xeon).", "r²SCAN single point in our DFT code, 2 runs (144 to 208 atoms): 172 to 338 s each on 60 vCPUs (AMD EPYC)."]}